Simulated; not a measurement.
{"formula": "AgZnGaTe3", "space_group": "Cm", "property": "point defect", "of": {"defect": "Zn on Ag's site"}, "method": {"name": "HSE06 supercell at one k-point, with the atoms held where r²SCAN+rVV10 left them after a search in PBEsol, and corrected for its size", "program": "VASP 6.6.1, with our DFT code for the band gap and the permittivities, and pydefect 0.10.1 for the correction", "known_error": "This sort of defect wasn't checked systematically, but donors' levels deeper than 0.1 eV were 0.3 eV from measured ones on average, and anion vacancies' 0.5 eV."}, "notes": ["Charges from +1 to −1 were calculated, in a supercell of 48 atoms whose images lie 10.7 Å apart. There, at one mean-value k-point, away from Γ, VASP relaxed eleven defect structures with PBEsol, and then, with r²SCAN+rVV10, the best at each charge that the defect held. A relaxation stops, often at its first step in the second functional, once it is predicted to gain under 4 meV more in the first or 8 meV in the second, and that gain is counted. One that runs out of steps may have up to 50 meV left. The size correction (after Kumagai and Oba) uses a static permittivity of 10.5 to 11.2 by axis, from our DFT code's perturbation theory with r²SCAN. That functional gives this crystal a direct gap of only 0.53 eV, so the permittivity is a rough one, from a coarse k-mesh that avoids the points of high symmetry.", "Only the nearest neighbours are listed, so longer bonds may be left out.", "A shallow level's depth isn't the hybrid's own, since the model takes its mass and permittivity from the study in r²SCAN.", "The remaining notes are on the crystal's structure and ground state.", "r²SCAN+rVV10 puts Cu's and Ag's filled d levels too high, so such a compound's gap is typically 0.6 to 1.1 eV too narrow, and can close.", "With spin–orbit coupling a gap in r²SCAN+rVV10 is usually too narrow, so it needn't be nearer the real one than the gap without."], "structure": {"cell": {"a": 14.475, "b": 4.325, "c": 6.264, "beta": 115.54}, "sites": [["Ag", "2a", 0, 0, 0], ["Zn", "2a", 0.3327, 0, 0.3272], ["Ga", "2a", 0.6645, 0, 0.6748], ["Te", "2a", 0.1719, 0, 0.4286], ["Te", "2a", 0.4971, 0, 0.7254], ["Te", "2a", 0.8269, 0, 0.0819]], "relaxed_in": "r²SCAN+rVV10", "starting_structure": "a calculated one, made by putting other elements into a structure from the Materials Project or the Crystallography Open Database and relaxing it with the learned potential PET-OMat"}, "values": {"host_band_gap_eV": 0.98, "stable_charges": [1, 0], "transition_levels": [{"charges": "+1/0", "above_valence_band_eV": 0.96, "below_conduction_band_eV": 0.01, "kind": "shallow donor"}]}, "ground_state": {"method": "r²SCAN+rVV10", "program": "our DFT code", "energy_above_hull_meV_per_atom": 17, "magnetic_order": "none"}, "notes_on_the_results": {"notes": ["VASP then ran HSE06 on two of the defect's structures and on the perfect cell, with the atoms held. Those are the states that were stable in r²SCAN or might become so, and the hybrid hasn't tested any other charge. The valence-band top is the perfect cell's highest level, moved by r²SCAN's step from its k-point to the true top, and the gap of 1.0 eV is HSE06's by our DFT code. These values leave out spin–orbit coupling, which narrows the ground state's gap by 0.11 eV.", "As the Fermi level rises through the gap, the defect's charge goes from +1 to 0. (+1/0) is shallow: no deeper state of its electron was found, and a hydrogen-like model with a calculated band mass of 0.12 free-electron masses binds it by roughly 0.014 eV. No negative state was found to be stable in the gap.", "Counting from the valence-band top, the study from r²SCAN+rVV10's energies, in the same gap, has (+1/0) shallow, about 0.014 eV from the conduction-band bottom by a hydrogen-like model.", "At a charge of +1, it has 4 Te at 2.65 to 2.73 Å, where Ag had 4 Te at 2.76 Å."]}, "run_times": {"this_property": ["Our DFT code, r²SCAN single point, 2 runs (6 atoms): 7 s (48 k-points) and 25 s (192 k-points) on 4 vCPUs (Intel Xeon).", "Our DFT code, r²SCAN single point with band energies, 3 runs (6 atoms, 135 k-points): from 12 s (bands at 4 k-points) to 43 s (bands at 204 k-points) on 4 vCPUs (Intel Xeon 6975P-C), summing to 71 s.", "Our DFT code, HSE06 single point with band energies (6 atoms, 100 k-points, bands at 3 k-points): 87 s on 16 vCPUs (AMD EPYC).", "Our DFT code, HSE06 single point (6 atoms, 100 k-points): 37 s on 16 vCPUs (AMD EPYC 9R45).", "Our DFT code, r²SCAN DFPT permittivity and Born charges with their ground state (6 atoms, 48 k-points): 2.8 min on 4 vCPUs (AMD EPYC 9R45).", "Our DFT code, r²SCAN DFPT Γ-point phonons with their ground state (6 atoms, 48 k-points): 9.1 min on 4 vCPUs (AMD EPYC 9R45).", "pydefect, finite-size charge corrections, 18 runs: 2 to 3 s each on 4 vCPUs, summing to 40 s.", "Its runs, timed or not, include those on the perfect crystal, and the semilocal search for the defect's structures."]}}